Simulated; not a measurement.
{"formula": "La2PrNdO4Se3", "space_group": "Amm2", "property": "orbital make-up of the electronic states", "method": {"name": "r²SCAN, with Löwdin's projections of the states", "program": "our DFT code", "known_error": "In our tests on 61 crystals, our DFT code and VASP agreed within 0.05 eV on a centre and 1 point on a share nine times in ten, but another choice of orbitals often changes a share by 10 to 60% of itself, and typically moves a centre by 0.1 eV, or by 0.3 for an early metal's d and 0.7 for a metal's p."}, "notes": ["Our DFT code projects the states on free atoms' orbitals, made orthogonal by Löwdin's method, and our own script averages over energy, so counts and shares are approximate.", "A shell's centre is the mean energy of the middle 80% of its filled states, over all its element's atoms, and its marks are the means around their 10% and 90% points. Its count includes its share of the bonds, so a formally empty shell has one too.", "What a shell has below the lowest energy that is counted, as in the 2s bands of N, O and F, is left out, so its count can be short.", "Energies are from the valence-band top, and states are counted down to −12 eV. A shell may have gaps between its marks, so its centre is a mean and needn't be a level. Weight in a distant band can pull a mark far out, and the centre too.", "The shares of the highest filled and the lowest empty state are means over any states that are degenerate with them. Those within 0.3 eV can differ, since a flatter band nearby can outweigh that state.", "The rest of the states lies in shells that aren't named, such as most elements' outer s, or in no orbital, as between the atoms. Most metals' empty p shells aren't projected on, so their neighbours' counts and shares take in part of that weight.", "The d shells of La, Pr and Nd are wide enough to take in part of the neighbours' states, so their weight in the filled states can be too high.", "The f shell of La is empty in the free atom, so its count is mixed in from other states, and its weight in the filled states depends much on the projection.", "r²SCAN puts the empty f levels of La too low, so their share of the lowest empty states can be too high.", "These states are calculated without spin–orbit coupling, which would split Se 4p.", "The remaining notes are on the crystal's structure and ground state.", "Pr and Nd are calculated as trivalent, with their 4f electrons held in the core, so those moments and levels are left out. Their PAW files are pslibrary's, regenerated with an added f projector that was set by agreement with VASP.", "Pr's filled 4f level can really lie above the anions' bands, and narrow the gap greatly.", "The gap in r²SCAN is typically 20 to 30% too narrow, by our tests."], "values": {"filled_shells": {"La 5d": {"electrons_per_atom": 1.3, "centre_eV": -3.11, "lower_mark_eV": -5.0, "upper_mark_eV": -1.4}, "La 4f": {"electrons_per_atom": 0.2, "centre_eV": -2.28, "lower_mark_eV": -3.5, "upper_mark_eV": -0.8}, "Pr 5d": {"electrons_per_atom": 1.3, "centre_eV": -3.15, "lower_mark_eV": -4.7, "upper_mark_eV": -1.6}, "Nd 5d": {"electrons_per_atom": 1.4, "centre_eV": -3.06, "lower_mark_eV": -4.5, "upper_mark_eV": -1.4}, "O 2p": {"electrons_per_atom": 4.8, "centre_eV": -2.9, "lower_mark_eV": -3.7, "upper_mark_eV": -1.8}, "Se 4p": {"electrons_per_atom": 4.5, "centre_eV": -2.01, "lower_mark_eV": -4.1, "upper_mark_eV": -0.5}}, "shares_within_0.3_eV_of_the_valence_band_top_percent": {"Se 4p": 83, "La 5d": 4, "O 2p": 4, "Nd 5d": 2, "La 4f": 2, "Pr 5d": 1, "the rest": 5}, "shares_within_0.3_eV_of_the_conduction_band_bottom_percent": {"Se 4p": 74, "La 5d": 7, "La 4f": 3, "Pr 5d": 2, "O 2p": 1, "Nd 5d": 1, "the rest": 12}, "shares_of_the_highest_filled_state_percent": {"Se 4p": 87, "La 5d": 4, "O 2p": 3, "Nd 5d": 3, "La 4f": 2, "the rest": 1}, "shares_of_the_lowest_empty_state_percent": {"Se 4p": 72, "La 5d": 7, "Pr 5d": 2, "La 4f": 2, "O 2p": 1, "the rest": 15}}, "structure": {"cell": {"a": 8.548, "b": 4.074, "c": 13.125}, "sites": [["La", "4c", 0.2381, 0, 0], ["Pr", "2a", 0, 0, 0.3162], ["Nd", "2b", 0.5, 0, 0.3333], ["O", "2a", 0, 0, 0.9041], ["O", "2b", 0.5, 0, 0.9294], ["O", "4c", 0.2453, 0, 0.4041], ["Se", "2a", 0, 0, 0.6298], ["Se", "4c", 0.3548, 0, 0.6758]], "relaxed_in": "r²SCAN", "starting_structure": "a calculated one from the Open Quantum Materials Database"}, "ground_state": {"method": "r²SCAN", "program": "our DFT code", "energy_above_hull_meV_per_atom": 0, "magnetic_order_without_4f_moments": "none"}, "run_times": {"this_property": ["Our DFT code, r²SCAN single point with density of states (11 atoms, 147 k-points, 1,372-point k-mesh for the density of states): 61 s on 16 vCPUs (Intel Xeon)."]}}